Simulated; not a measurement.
{"formula": "Cr2Co3Zn", "space_group": "P4/mmm", "property": "magnetic ordering temperature, exchange couplings and magnons", "method": {"name": "r²SCAN linear response, with a classical Monte Carlo", "program": "The DFT code and UppASD 6.0.2"}, "notes": ["These values belong to the calculated collinear order, which may well not be the real one, and another order would have others.", "The spins are turned slightly, with all the electrons free to relax, and the energy is mapped on E = −Σ J e·e over pairs of unit vectors, so a positive J favours parallel spins.", "The Curie–Weiss temperature is much rougher than an ordering temperature, and can have the wrong sign where couplings compete.", "A coupling's neighbours are the number of such pairs that an atom of its first site has, on average.", "An element's sites are numbered as they come in the structure.", "The remaining notes are on the crystal's structure and ground state.", "r²SCAN puts the magnetic metals Cr, Fe and Co too low in energy beside many of their compounds, so one that has been made can seem unstable, most of all where that element is among its competing phases.", "r²SCAN can give a metal moments that are too large, or that the real one lacks, and can choose the wrong order."], "values": {"curie_temperature_K": 312, "mean_field_temperature_K": 500, "curie_weiss_temperature_K": 430, "model_keeps_the_order": true, "magnon_bandwidth_meV": 379, "spin_wave_stiffness_meV_Å2": 194, "exchange_stiffness_pJ_per_m": 6.8, "mean_spins_with_what_they_induce_μB": {"Cr": 1.38, "Co1": 1.34, "Co2": 0.96}, "chief_couplings": [{"pair": "Cr–Co2", "distance_Å": 2.39, "neighbours": 4, "J_meV": 7.8}, {"pair": "Cr–Co2", "distance_Å": 4.65, "neighbours": 8, "J_meV": -1.4}, {"pair": "Cr–Co1", "distance_Å": 2.45, "neighbours": 4, "J_meV": 21.1}, {"pair": "Cr–Co1", "distance_Å": 4.69, "neighbours": 8, "J_meV": -1.1}, {"pair": "Co1–Co2", "distance_Å": 2.75, "neighbours": 2, "J_meV": 4.9}, {"pair": "Cr–Cr", "distance_Å": 2.82, "neighbours": 4, "J_meV": 3.8}, {"pair": "Cr–Cr", "distance_Å": 2.86, "neighbours": 1, "J_meV": -10.3}, {"pair": "Co1–Co1", "distance_Å": 2.82, "neighbours": 4, "J_meV": 6.2}, {"pair": "Co2–Co2", "distance_Å": 2.82, "neighbours": 4, "J_meV": 0.45}, {"pair": "Co2–Co2", "distance_Å": 3.1, "neighbours": 1, "J_meV": 23.8}]}, "structure": {"cell": {"a": 2.822, "c": 8.589}, "sites": [["Cr", "2g", 0, 0, 0.1663], ["Co", "1c", 0.5, 0.5, 0], ["Co", "2h", 0.5, 0.5, 0.3196], ["Zn", "1b", 0, 0, 0.5]], "relaxed_in": "r²SCAN", "starting_structure": "a calculated one from the Alexandria database"}, "ground_state": {"method": "r²SCAN", "program": "dft", "energy_above_hull_meV_per_atom": 165, "magnetic_order": "ferromagnetic"}, "notes_on_the_results": {"notes": ["In this calculation it is a metal.", "All of one atom's couplings add up to: Cr +101, Co1 +202, Co2 +49.2 meV. The model fades them out between 12 and 24 Å, and each sum is of the faded ones, though the chief couplings are given whole.", "In the model this order is stable against every small turn, so no spiral, canting or other order lies lower.", "Pairs with the small moments of Co2 carry 48% of the couplings. Such moments change their size as they turn, which the model leaves out, so the temperatures are rough. Couplings that oppose this order cancel 39% of those that favour it. The Monte Carlo's figure is sensitive to errors in that share.", "The magnons are from linear spin-wave theory without anisotropy. Their stiffness is the geometric mean of three principal values that run from 160 to 210 meV Å². The higher magnons would be broadened by the electrons' spin flips.", "The response is on a k-mesh of 1,350 points, with a smearing of 0.1 eV.", "A metal's distant couplings converge slowly. In our test on 142 metals of up to 16 atoms, by the force theorem, a k-mesh 1.5 times as fine, with the couplings faded out by 36 Å, changed the mean-field temperature by a median 1%. It changed those stiffnesses and magnon speeds that we would give as values by a median 3%, and one in ten by over 14%, and it reversed the order's stability against small turns in 9 of the metals."]}, "run_times": {"this_property": ["r²SCAN single point (6 atoms, 196 k-points, spin-polarised, light settings): 8 s on 4 vCPUs (Intel Xeon).", "r²SCAN single point with exchange couplings (6 atoms, 1,350 k-points, spin-polarised): 31 min on 8 vCPUs (Intel Xeon).", "UppASD, classical Heisenberg Monte Carlo temperature scan with the model's ground state and spin waves (5 spins and 10,494 couplings per cell, supercells of some thousands of spins): 19 min on 4 vCPUs (AMD EPYC).", "Together these used 5.4 vCPU-hours."]}}